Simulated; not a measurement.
{"formula": "K3Na2LiTeO6", "space_group": "Cc", "property": "Seebeck coefficient against doping and temperature", "of": {"carriers": "electrons"}, "method": {"name": "Boltzmann equation at a constant relaxation time, on r²SCAN's bands with spin–orbit coupling", "program": "The DFT code and BoltzTraP2 26.3.1", "known_error": "In our only tests with gaps over 1 eV in r²SCAN, on three oxides and TiCoSb, whose gaps reach 2.2 eV, it fell short of all 14 measured coefficients, typically by a third."}, "notes": ["BoltzTraP2 interpolated the bands from 115 k-points that symmetry leaves distinct, and misses further points near the edges by about 1 meV.", "Each mass is that of one parabolic band with as many electrons and the same conductivity or Seebeck coefficient.", "The values without an axis are for grains of all orientations side by side. In so low a symmetry the axes are the conductivity's principal ones, which are found anew at each doping and temperature.", "While one sign of carrier conducts, the coefficient depends on how the relaxation time changes with energy, and not on its length. The second set of values has scattering in proportion to the density of states, which in doped crystals missed measurements by more, nearly always falling short, and sometimes had the wrong sign.", "The highest power factor is sought among the dopings of 10¹⁷ to 10²¹ per cm³ that give the coefficient the carriers' own sign, and leave the Fermi level within 0.5 eV of the gap.", "Doping only moves the Fermi level in the static crystal's bands, which is crude at 10²¹ per cm³. Phonon drag and polarons are left out, and whether the crystal can be so doped or so heated isn't calculated.", "The remaining notes are on the crystal's structure and ground state.", "The gap in r²SCAN is typically 20 to 30% too narrow, by our tests."], "caution": "Some of these results are doubtful; see the notes after them.", "structure": {"cell": {"a": 9.238, "b": 11.909, "c": 6.761, "beta": 93.7}, "sites": [["K", "4a", 0, 0.0167, 0], ["K", "4a", 0.1476, 0.4598, 0.5343], ["K", "4a", 0.3294, 0.0485, 0.3464], ["Na", "4a", 0.0476, 0.2709, 0.8826], ["Na", "4a", 0.2443, 0.2854, 0.1854], ["Li", "4a", 0.1368, 0.2196, 0.5323], ["Te", "4a", 0.3892, 0.2426, 0.781], ["O", "4a", 0.0025, 0.3799, 0.1805], ["O", "4a", 0.0637, 0.1627, 0.2823], ["O", "4a", 0.2136, 0.1473, 0.7699], ["O", "4a", 0.2771, 0.3673, 0.878], ["O", "4a", 0.3323, 0.2874, 0.507], ["O", "4a", 0.4469, 0.1996, 0.0552]], "relaxed_in": "r²SCAN", "starting_structure": "a measured one from the Crystallography Open Database"}, "values": {"net_doping_per_cm3": [1e+18, 1e+19, 1e+20, 1e+21], "seebeck_coefficient_microvolt_per_K": {"300 K": [-395, -205, -65, null], "600 K": [-486, -290, -119, null], "900 K": [-539, -343, -160, null]}, "seebeck_coefficient_with_scattering_by_density_of_states_microvolt_per_K": {"300 K": [-345, -162, -40, null], "600 K": [-435, -242, -80, null], "900 K": [-487, -291, -115, null]}, "seebeck_coefficient_by_axis_microvolt_per_K": {"best conducting": {"300 K": [-395, -205, -65, null], "600 K": [-486, -290, -119, null], "900 K": [-540, -343, -161, null]}, "second": {"300 K": [-395, -205, -65, null], "600 K": [-486, -290, -119, null], "900 K": [-539, -343, -160, null]}, "third": {"300 K": [-395, -205, -64, null], "600 K": [-485, -290, -118, null], "900 K": [-539, -342, -160, null]}}, "conductivity_over_relaxation_time_1e18_per_ohm_m_s": {"300 K": [0.059, 0.59, 5.6, null], "600 K": [0.057, 0.57, 5.4, null], "900 K": [0.055, 0.55, 5.3, null]}, "conductivity_over_relaxation_time_by_axis_1e18_per_ohm_m_s": {"best conducting": {"300 K": [0.061, 0.6, 5.7, null], "600 K": [0.058, 0.58, 5.6, null], "900 K": [0.056, 0.56, 5.4, null]}, "second": {"300 K": [0.059, 0.58, 5.5, null], "600 K": [0.057, 0.56, 5.4, null], "900 K": [0.054, 0.54, 5.2, null]}, "third": {"300 K": [0.059, 0.58, 5.5, null], "600 K": [0.056, 0.56, 5.4, null], "900 K": [0.054, 0.54, 5.2, null]}}, "fermi_level_above_the_conduction_band_bottom_eV": {"300 K": [-0.05, 0.02, 0.16, null], "600 K": [-0.16, -0.04, 0.15, null], "900 K": [-0.29, -0.11, 0.12, null]}, "conductivity_mass_in_electron_masses": {"300 K": [0.48, 0.48, 0.51, null], "600 K": [0.49, 0.5, 0.52, null], "900 K": [0.51, 0.51, 0.53, null]}, "seebeck_mass_in_electron_masses": {"300 K": [0.46, 0.47, 0.47, null], "600 K": [0.47, 0.47, 0.48, null], "900 K": [0.48, 0.48, 0.48, null]}, "highest_power_factor_over_relaxation_time_1e10_W_per_m_K2_s": {"300 K": 2.8, "600 K": 7.7, "900 K": 14}, "doping_at_that_power_factor_per_cm3": {"300 K": 3e+19, "600 K": 8e+19, "900 K": 1e+20}, "seebeck_coefficient_at_that_power_factor_microvolt_per_K": {"300 K": -131, "600 K": -136, "900 K": -137}, "gap_of_these_bands_eV": 3.11}, "ground_state": {"method": "r²SCAN", "program": "dft", "energy_above_hull_meV_per_atom": 0, "magnetic_order": "none"}, "notes_on_the_results": {"notes": ["The bands have a gap of 3.11 eV, against a gap of 3.11 eV without spin–orbit coupling.", "Within 0.3 eV of their bottom, the conduction bands have minima at Γ (one valley).", "A null Seebeck coefficient at one doping is where the Fermi level would lie over 0.5 eV beyond the gap, which wasn't calculated."]}, "run_times": {"this_property": ["r²SCAN+SOC single point with band energies, 3 runs (26 atoms, 24 k-points): from 84 s (bands at 33 k-points) to 2.8 min (bands at 77 k-points) on 16 vCPUs (Intel Xeon), summing to 6.8 min.", "BoltzTraP2, band interpolation and Boltzmann transport (26 atoms, 38 bands, 115 irreducible k-points): 7 s on 4 vCPUs (AMD EPYC).", "BoltzTraP2, band interpolation and search for valleys (26 atoms, 38 bands, 115 irreducible k-points): 3 s on 4 vCPUs (AMD EPYC).", "Together these used 1.8 vCPU-hours."]}}